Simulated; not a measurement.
{"series": "Cl in place of Mo at the grain boundaries of MoSi2 (C11b)", "what_changes": "the boundary", "about": "These values are gathered from the members' own records, and the series may have further members that aren't given here. A pair of members is compared in the methods that have both. The methods disagree on it if two put it in opposite orders, each by more than any stated margin, and it's otherwise too close to tell if one is within that margin. Signs are counted likewise. A percentage is null where the mean size is within the margin. Agreement between methods doesn't show that they're right.", "quantities": [{"quantity": "segregation energy, in eV: the guest's lowest form at the boundary less its lowest in the bulk, so negative where it's bound", "methods_and_checks": ["r²SCAN relaxations, from a learned potential's search, with the other methods as single points on those structures, scaled to their own lattices. They're at 0 K, with one guest in a small periodic cell. A guest is kept to its named sort of site, in the bulk too, though it may prefer another. In our tests on 6 cases in conducting compounds, twice the area moved the lowest segregation energy by 0.03 eV on average (3% of the mean size, and at most 0.05 eV), and the change in the work of separation by 0.02 eV on average (2% of the mean size, and at most 0.03 eV). Harder searches on other potentials found a form over 0.05 eV lower, in the bulk or at the boundary, in 1 of 20 random cases, and on the faces in 1 of 20. The wider cells were of NiAl, RuAl and TiN, the searches were in those, ZrN and TaN, and neither had a silicide or an antisite. The perfect crystal's energy, from which a segregation energy counts, is corrected to a cell of 432 sites, by a method's own change there, or else by that of r²SCAN (or RPBE, for RPBE+D4). In MoSi2 and WSi2 a defect's energy can converge slowly with the cell's size. So a weak binding's sign may differ at a lower coverage. Too few measurements could be compared to pass or fail our segregation energies in conducting compounds. Against the only one, a loosely measured free energy in NiAl, r²SCAN bound the guest too strongly, by 438% of the measured size."], "members": [{"member": "(103)[010] symmetric tilt boundary", "r²SCAN": -0.9, "PBEsol": -0.92, "RPBE": -0.88}, {"member": "(211) twin boundary", "note": "A form that counts at the boundary moves three or more of the host's atoms by over 0.6 Å in this narrow cell, so its energy may depend on the coverage. ", "r²SCAN": -2.52, "PBEsol": -2.07, "RPBE": -2.23}, {"member": "(112)[1-10] symmetric tilt boundary", "r²SCAN": -2.07, "PBEsol": -1.91, "RPBE": -1.91}, {"member": "(114)[1-10] symmetric tilt boundary", "r²SCAN": -2.28, "PBEsol": -1.95, "RPBE": -2.04}], "agreement": {"margin": 0.05, "all methods": {"on_each_member's_sign": {"agree": 4, "disagree": 0}, "on_each_pair's_order": {"agree": 5, "disagree": 0, "too_close_to_tell": 1}}, "PBEsol against r²SCAN": {"on_each_member's_sign": {"agree": 4, "disagree": 0}, "on_each_pair's_order": {"agree": 5, "disagree": 0, "too_close_to_tell": 1}, "mean_difference": 0.23, "mean_absolute_difference_as_percent_of_the_mean_size": 12.4, "mean_absolute_difference_in_changes_between_members_as_percent_of_their_mean_size": 31.2}, "RPBE against r²SCAN": {"on_each_member's_sign": {"agree": 4, "disagree": 0}, "on_each_pair's_order": {"agree": 6, "disagree": 0}, "mean_difference": 0.177, "mean_absolute_difference_as_percent_of_the_mean_size": 9.1, "mean_absolute_difference_in_changes_between_members_as_percent_of_their_mean_size": 17.6}}}, {"quantity": "change in the ideal work of separation, in eV for each guest, when the boundary is parted into two free faces, with the guest in its lowest form on or just under either face", "methods_and_checks": ["r²SCAN relaxations, from a learned potential's search, with the other methods as single points on those structures, scaled to their own lattices. They're at 0 K, with one guest in a small periodic cell. A guest is kept to its named sort of site, in the bulk too, though it may prefer another. In our tests on 6 cases in conducting compounds, twice the area moved the lowest segregation energy by 0.03 eV on average (3% of the mean size, and at most 0.05 eV), and the change in the work of separation by 0.02 eV on average (2% of the mean size, and at most 0.03 eV). Harder searches on other potentials found a form over 0.05 eV lower, in the bulk or at the boundary, in 1 of 20 random cases, and on the faces in 1 of 20. The wider cells were of NiAl, RuAl and TiN, the searches were in those, ZrN and TaN, and neither had a silicide or an antisite. Too few measurements could be compared to pass or fail our changes to cohesion in conducting compounds. r²SCAN had the right sign for 0 of 2 guests that mechanical tests find to strengthen NiAl's boundaries, or for 2 of 2 with the guest left where the cut finds it. No other compound was checked."], "members": [{"member": "(103)[010] symmetric tilt boundary", "r²SCAN": -6.1, "PBEsol": -5.39, "RPBE": -5.7}, {"member": "(211) twin boundary", "note": "A form that counts at the boundary moves three or more of the host's atoms by over 0.6 Å in this narrow cell, so its energy may depend on the coverage. ", "r²SCAN": -4.84, "PBEsol": -4.7, "RPBE": -4.8}, {"member": "(112)[1-10] symmetric tilt boundary", "r²SCAN": -5.14, "PBEsol": -4.84, "RPBE": -4.89}, {"member": "(114)[1-10] symmetric tilt boundary", "note": "In r²SCAN, on the faces, the cell without the guest is magnetic, which may be an artefact. So its faces are metastable, and the value of a guest that disturbs them is unsure by up to about 0.4 eV.", "r²SCAN": -6.06, "PBEsol": -5.79, "RPBE": -5.9}], "agreement": {"margin": 0.05, "all methods": {"on_each_member's_sign": {"agree": 4, "disagree": 0}, "on_each_pair's_order": {"agree": 5, "disagree": 0, "too_close_to_tell": 1}}, "PBEsol against r²SCAN": {"on_each_member's_sign": {"agree": 4, "disagree": 0}, "on_each_pair's_order": {"agree": 5, "disagree": 0, "too_close_to_tell": 1}, "mean_difference": 0.355, "mean_absolute_difference_as_percent_of_the_mean_size": 6.4, "mean_absolute_difference_in_changes_between_members_as_percent_of_their_mean_size": 37.0}, "RPBE against r²SCAN": {"on_each_member's_sign": {"agree": 4, "disagree": 0}, "on_each_pair's_order": {"agree": 5, "disagree": 0, "too_close_to_tell": 1}, "mean_difference": 0.212, "mean_absolute_difference_as_percent_of_the_mean_size": 3.8, "mean_absolute_difference_in_changes_between_members_as_percent_of_their_mean_size": 24.9}}}]}